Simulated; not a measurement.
{"formula": "Mg6CdZnO8", "space_group": "P4/mmm", "property": "point defect", "of": {"defect": "Zn vacancy"}, "method": {"name": "HSE06 supercell at one k-point, with the atoms held where r²SCAN left them after a search in PBEsol, and corrected for its size", "program": "VASP 6.6.1, with our DFT code for the band gap and the permittivities, and pydefect 0.10.1 for the correction", "known_error": "This sort of defect wasn't checked systematically, but donors' levels deeper than 0.1 eV were 0.3 eV from measured ones on average, and anion vacancies' 0.5 eV; it binds localised holes less deeply than our study in r²SCAN, by up to 2 eV in the widest gaps."}, "notes": ["Charges from +2 to −2 were calculated, in a supercell of 80 atoms whose images lie 9.6 Å apart. There, at one mean-value k-point, away from Γ, VASP relaxed 24 defect structures with PBEsol, and then, with r²SCAN, the best at each charge that the defect held. A relaxation stops, often at its first step in the second functional, once it is predicted to gain under 4 meV more in the first or 8 meV in the second, and that gain is counted. One that runs out of steps may have up to 50 meV left. The size correction (after Kumagai and Oba) uses a static permittivity of 12.9 to 15.3 by axis.", "At a charge of 0 or above, the vacancy's holes can bond the anions around it in many ways. So further starting structures brought those anions together, or moved one towards the empty site. The most promising new structures, if any, were also relaxed in r²SCAN, and count where it finds them clearly lower. A still lower one isn't ruled out.", "The remaining notes are on the crystal's structure and ground state.", "The gap of an oxide of Zn, Cd, In or tetravalent Sn in r²SCAN is often half the real one."], "caution": "Some of these results are doubtful; see the notes after them.", "structure": {"cell": {"a": 4.32, "c": 8.57}, "sites": [["Mg", "1a", 0, 0, 0], ["Mg", "1b", 0, 0, 0.5], ["Mg", "4i", 0, 0.5, 0.2565], ["Cd", "1c", 0.5, 0.5, 0], ["Zn", "1d", 0.5, 0.5, 0.5], ["O", "2e", 0, 0.5, 0.5], ["O", "2f", 0, 0.5, 0], ["O", "2g", 0, 0, 0.25], ["O", "2h", 0.5, 0.5, 0.2651]], "relaxed_in": "r²SCAN", "starting_structure": "a calculated one from the Materials Project"}, "values": {"host_band_gap_eV": 2.96, "stable_charges": null, "transition_levels": [{"charges": "0/-1", "above_valence_band_eV": null, "below_conduction_band_eV": null}, {"charges": "-1/-2", "above_valence_band_eV": null, "below_conduction_band_eV": null}]}, "ground_state": {"method": "r²SCAN", "program": "our DFT code", "energy_above_hull_meV_per_atom": 79, "magnetic_order": "none"}, "notes_on_the_results": {"notes": ["VASP then ran HSE06 on two of the defect's structures and on the perfect cell, with the atoms held. Those are the states that were stable in r²SCAN or might become so, and the hybrid hasn't tested any other charge. The valence-band top is the perfect cell's highest level, moved by r²SCAN's step from its k-point to the true top, and the gap of 3.0 eV is HSE06's by our DFT code.", "As the Fermi level rises through the gap, the defect's charge seems to go from 0 to −1, then −2. (0/−1) isn't settled: at a charge of 0, a further hole may well be held like the one before it, but this method can't show by how much. (−1/−2) isn't settled: at a charge of −1, the study in r²SCAN, with self-interaction taken out, traps its hole, and the hybrid binds it less than that study does, and by under 0.6 eV if at all, on a structure from that study. It isn't known whether the defect can turn positive.", "Counting from the valence-band top, the study from r²SCAN's energies, in the same gap, has (0/−1) not settled; (−1/−2) at 0.37 eV. That study's energy at a charge of −1 isn't plain r²SCAN's, whose self-interaction tends to spread a carrier. The trapped hole's energy is taken from its orbital, as calculated in the same structure without that carrier.", "At a charge of −2, its 6 nearest O (at first 2.01 to 2.16 Å away) move about 0.1 Å outwards.", "In HSE06 some of the charge is in a band at a charge of −1, so that state is left out.", "With self-interaction taken out, the study in r²SCAN traps a hole 0.37 eV from the valence-band top, at a charge of −1. Methods can differ by half an eV or more on such a carrier, even on one structure.", "These further numbers aren't settled. A state at a charge of −1 isn't counted, since some of the charge is in a band. If it is counted, then by HSE06's own states, at −1 and −2, (−1/−2) lies 0.30 eV inside the valence band. The energy of so spread a hole depends on the cell. At its one k-point, the perfect crystal's highest filled level lies 0.37 eV below the valence-band top, and the hole gains up to 0.16 eV by exchange with itself.", "The study in r²SCAN has these doubts, which the hybrid hasn't tested. With the Fermi level at the conduction-band bottom, Mg on Zn's site and a distant vacancy of Mg together cost 1.3 eV less, so there this vacancy may turn into such a pair.", "HSE06 often makes so wide a gap too narrow, by a few tenths of an eV or, in the widest, by over 2 eV, so levels may lie further from one edge or both than is given, and one just inside the true gap may be missed.", "Another form of this crystal is 1 meV per atom lower, so this one may be unstable to a distortion that this supercell can't hold."]}, "run_times": {"this_property": ["Our DFT code, r²SCAN single point (16 atoms, 64 k-points): 8 s on 4 vCPUs (Intel Xeon).", "Our DFT code, HSE06 single point (16 atoms, 64 k-points): 21 s on 16 vCPUs (Intel Xeon).", "Our DFT code, r²SCAN single point with band energies (16 atoms, 128 k-points, bands at 4 k-points): 10 s on 4 vCPUs (Intel Xeon).", "Our DFT code, r²SCAN DFPT Γ-point phonons, permittivity and Born charges with their ground state (16 atoms, 64 k-points, further k-points of its own for the field's response): 37 s on 16 vCPUs (AMD EPYC).", "pydefect, finite-size charge corrections, 28 runs: 2 to 4 s each on 4 vCPUs, summing to 75 s.", "Its runs, timed or not, include those on the perfect crystal, and the semilocal search for the defect's structures."]}}